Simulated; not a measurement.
{"formula": "SrCaSe2", "space_group": "P4/nmm", "property": "point defect", "of": {"defect": "interstitial H"}, "method": {"name": "HSE06 supercell at one k-point, with the atoms held where r²SCAN+rVV10 left them after a search in PBEsol, and corrected for its size", "program": "VASP 6.6.1, with our DFT code for the band gap and the permittivities, and pydefect 0.10.1 for the correction", "known_error": "Hydrogen's levels were 0.09 eV from measured ones on average in eight semiconductors."}, "notes": ["Charges from +1 to −1 were calculated, in a supercell of 48 atoms whose images lie 9.6 Å apart. There, at one mean-value k-point, away from Γ, VASP relaxed twelve defect structures with PBEsol, and then, with r²SCAN+rVV10, the best at each charge that the defect held. A relaxation stops, often at its first step in the second functional, once it is predicted to gain under 4 meV more in the first or 8 meV in the second, and that gain is counted. One that runs out of steps may have up to 50 meV left. The size correction (after Kumagai and Oba) uses a static permittivity of 10.7 to 11.3 by axis.", "Only its likeliest places were calculated, so a lower one may have been missed. Only the nearest neighbours are listed, so longer bonds may be left out.", "The remaining notes are on the crystal's structure and ground state.", "The gap in r²SCAN+rVV10 is typically 20 to 30% too narrow, by our tests."], "caution": "Some of these results are doubtful; see the notes after them.", "values": {"host_band_gap_eV": 2.99, "stable_charges": [1, -1], "transition_levels": [{"charges": "+1/-1", "above_valence_band_eV": 1.71, "below_conduction_band_eV": 1.29}]}, "structure": {"origin_choice": 2, "cell": {"a": 4.31, "c": 12.135}, "sites": [["Sr", "2c", 0.25, 0.25, 0.1284], ["Ca", "2c", 0.25, 0.25, 0.6216], ["Se", "2c", 0.25, 0.25, 0.3809], ["Se", "2c", 0.25, 0.25, 0.8688]], "relaxed_in": "r²SCAN+rVV10", "starting_structure": "a calculated one from the Open Quantum Materials Database"}, "ground_state": {"method": "r²SCAN+rVV10", "program": "our DFT code", "energy_above_hull_meV_per_atom": 20, "magnetic_order": "none"}, "notes_on_the_results": {"notes": ["VASP then ran HSE06 on three of the defect's structures and on the perfect cell, with the atoms held. Those are the states that were stable in r²SCAN or might become so, and the hybrid hasn't tested any other charge. The valence-band top is the perfect cell's highest level, moved by r²SCAN's step from its k-point to the true top, and the gap of 3.0 eV is HSE06's by our DFT code.", "As the Fermi level rises through the gap, the defect's charge goes from +1 to −1. (+1/−1) lies 1.71 eV above the valence-band top and 1.29 eV below the conduction-band bottom. It takes more than one electron at once (negative U), and there the charge 0 lies 0.55 eV higher.", "Counting from the valence-band top, the study from r²SCAN+rVV10's energies, in the same gap, has (+1/−1) at 1.62 eV.", "At a charge of +1, it has 1 Se at 1.53 Å. At a charge of −1, it has 4 Sr at 2.45 Å and 4 Se at 2.89 Å.", "HSE06 often makes so wide a gap too narrow, by a few tenths of an eV or, in the widest, by over 2 eV, so levels may lie further from one edge or both than is given, and one just inside the true gap may be missed.", "The remaining notes are on the crystal's structure and ground state.", "Another structure of this formula, one from Alexandria in space group R-3m, lies 10 meV per atom below the crystal."]}, "run_times": {"this_property": ["Our DFT code, r²SCAN single point, 2 runs (8 atoms): 6 s (50 k-points) and 8 s (243 k-points) on 4 vCPUs (AMD EPYC).", "Our DFT code, r²SCAN single point with band energies, 4 runs (8 atoms): from 6 s (50 k-points, bands at 5 k-points) to 13 s (50 k-points, bands at 40 k-points) on 4 vCPUs (AMD EPYC), summing to 35 s.", "Our DFT code, HSE06 single point with band energies (8 atoms, 50 k-points, bands at 2 k-points): 43 s on 16 vCPUs (AMD EPYC).", "Our DFT code, r²SCAN DFPT Γ-point phonons, permittivity and Born charges with their ground state (8 atoms, 100 k-points, further k-points of its own for the field's response): 31 s on 16 vCPUs (AMD EPYC).", "pydefect, finite-size charge corrections, 14 runs: 2 to 3 s each on 4 vCPUs, summing to 30 s.", "Its runs, timed or not, include those on the perfect crystal, and the semilocal search for the defect's structures."]}}